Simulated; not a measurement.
{"formula": "MgPd12Ag3", "space_group": "P4/mmm", "property": "plasma frequency and Fermi velocity", "method": {"name": "r²SCAN", "program": "The DFT code and BoltzTraP2 26.3.1", "known_error": "In our tests on 28 metals, its plasma frequencies missed the measured ones by 13% in the median and were mostly too high, most of all in the magnets Fe and FeSn, at 1.7 and 2.6 times the measured."}, "caution": "Some of these results are doubtful; see the notes after them.", "values": {"plasma_frequency_eV": null, "rms_fermi_velocity_1e5_m_per_s": null, "resistivity_times_mean_free_path_1e-16_ohm_m2": null}, "structure": {"cell": {"a": 3.954, "c": 15.72}, "sites": [["Mg", "1a", 0, 0, 0], ["Pd", "1c", 0.5, 0.5, 0], ["Pd", "1d", 0.5, 0.5, 0.5], ["Pd", "2h", 0.5, 0.5, 0.2486], ["Pd", "4i", 0, 0.5, 0.1227], ["Pd", "4i", 0, 0.5, 0.3745], ["Ag", "1b", 0, 0, 0.5], ["Ag", "2g", 0, 0, 0.2488]], "relaxed_in": "r²SCAN", "starting_structure": "a calculated one from the Alexandria database"}, "ground_state": {"method": "r²SCAN", "program": "dft", "energy_above_hull_meV_per_atom": 19, "magnetic_order": "none"}, "notes_on_the_results": {"notes": ["The sums over the Fermi surface are at 300 K, without spin–orbit coupling. The plasma frequency is Drude's, unscreened. All electrons are taken to have one mean free path λ, which isn't calculated. Correlations that make electrons heavier are left out. The figures below failed a check, so they are only a guide, and aren't given as values.", "The plasma frequency is 5.47 eV in the ab plane and 5.34 along c, with a root mean square of 5.43. The root-mean-square velocity is 3.90 × 10⁵ m/s. On their own k-mesh, these sums have 1.14 states per eV and atom at the Fermi level.", "The resistivity times λ is 8.19 × 10⁻¹⁶ Ω m² in the ab plane and 8.22 along c, with a harmonic mean of 8.20.", "These figures aren't quite converged: between the two densest k-meshes that were used, the lowest, the middle and the highest plasma frequency differ by 0.16, 0.17 and 0.17 eV, and their root mean square by 3%.", "These figures fail our check of the slopes at some points, where the interpolated ones are about 6% too shallow."]}, "run_times": {"this_property": ["r²SCAN single point with band energies, 38 runs (16 atoms, 196 k-points): from 10 s (bands at 98 k-points) to 99 s (bands at 320 k-points) on 16 vCPUs, summing to 30 min.", "BoltzTraP2, band interpolation and Boltzmann transport, 5 runs (16 atoms): from 6 s (12 bands, 44 irreducible k-points) to 21 s (12 bands, 1,377 irreducible k-points) on 4 vCPUs (AMD EPYC), summing to 59 s.", "BoltzTraP2, band interpolation and Boltzmann transport, 2 runs (16 atoms, 12 bands): 67 s (3,750 irreducible k-points) and 8.7 min (10,008 irreducible k-points) on 32 vCPUs (AMD EPYC).", "Together these used 13 vCPU-hours."]}}